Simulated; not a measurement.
{"formula": "GeVO4", "space_group": "I4_1md", "property": "magnetic ground state among collinear orders", "method": {"name": "r²SCAN+U (U = 1 eV on V)", "program": "dft", "known_error": "On oxides and halides with a U in our tests, it told rightly whether a magnet has a net moment or is an antiferromagnet in 158 of 184, missed measured ordered moments by 0.3 μB on average, and gave an order to 10 of 11 that really have none. Its competing phases and elements may have used one too. Put on one zero, their energies agreed within 0.13 meV per atom in nine of ten, but about one magnetic run in fifty ended in another state."}, "notes": ["The moments are spins alone, and a site's is that within a sphere whose radius is about 0.4 of its atom's shortest bond.", "A label such as O2 counts that element's sites, in the structure's order.", "A U can give moments to a compound with one d electron that really has none, as it does the metal SrVO₃, and VO₂, whose ions really pair."], "caution": "Some of these results are doubtful; see the notes after them.", "structure": {"cell": {"a": 6.237, "c": 5.897}, "sites": [["Ge", "4a", 0, 0, 0], ["V", "4a", 0, 0, 0.4977], ["O", "8b", 0, 0.1944, 0.2452], ["O", "8b", 0, 0.1993, 0.7611]], "relaxed_in": "r²SCAN+U (U = 1 eV on V)", "starting_structure": "a calculated one from the Alexandria database"}, "values": {"magnetic_order": "antiferromagnetic", "kind_of_order_is_decided_in_this_method": true, "net_moment_μB_per_formula_unit": 0.0, "site_moments_μB": {"V": [0.82, -0.82], "O2": [0.04, -0.04]}, "list_of_orders": [{"order": "the ground state's order (spins opposed in 1/4 of the V–V pairs at 3.45 Å and half at 5.31 Å)", "energy_meV_per_magnetic_atom": -2.3}, {"order": "parallel spins", "energy_meV_per_magnetic_atom": 0}, {"order": "spins opposed in 3/4 of the V–V pairs at 3.45 Å and half at 5.31 Å", "energy_meV_per_magnetic_atom": 0.1}, {"order": "spins opposed in half of the V–V pairs at 3.45 Å and half at 5.31 Å", "energy_meV_per_magnetic_atom": 0.5}, {"order": "spins opposed in all of the V–V pairs at 3.45 Å and none at 5.31 Å", "energy_meV_per_magnetic_atom": 0.9}]}, "ground_state": {"method": "r²SCAN+U", "program": "dft", "energy_above_hull_meV_per_atom": 0}, "notes_on_the_results": {"notes": ["By their coarse meshes of k-points, the list's energies can be several meV off.", "Spins are opposed in 1/4 of the V–V pairs at 3.45 Å. The spins form (101) layers 1.1 to 3.2 Å apart, two up and two down.", "This is the lowest state found from seven collinear starts. The list's distances and energies, per V, are from rougher runs with fewer k-points, on the structure relaxed from parallel spins. With the full k-points, and relaxed only where that promised a gain, this state lies 2.3 meV per V below parallel spins. Relaxing this order promised next to no gain, so its structure is the one to which the parallel start relaxed. The list leaves out further states, from +1.1 up.", "The electrons with a U may settle in several states, and this is the lowest that a search found in this cell."]}}